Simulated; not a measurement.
{"fragment": "SiI3CH3", "formula": "SiCH3I3", "face": "tetragonal MoSi₂(112)", "about": "Part of a network of reactions for the thermal atomic layer deposition of MoSi2 on itself. The slab was cut from the crystal at rev-vdW-DF2's lattice (a = 3.215, c = 7.867 Å), and is 8.3 Å thick, with its lowest 57% of atoms held and Si outermost. In rev-vdW-DF2 it had the lowest surface energy of 19 endings of 9 low-index faces that aren't polar, each in its smallest cell, at chemical potentials midway between those of the film's equilibria with its two neighbouring solids. In rev-vdW-DF2's tests of this slab with Cl, CO and an adatom, a finer k-mesh than the energies' moved an energy of adsorption by up to 0.02 eV (1.8%), a wider cell (where the site was the same) by 0.03 eV (2.3%), and more held layers by 0.09 eV (7.4%), where the percentages are of those energies' mean size. Its outer atoms shift off their symmetric places, in patterns that lie within 0.02 eV a cell of one another. The film is taken to be this form of the crystal, though it may grow in another, or be amorphous.", "method": "Plane-wave PAW DFT. rev-vdW-DF2 made the structures and vibrations, from starts that learned potentials proposed, and r²SCAN+rVV10, optB88-vdW and RPBE are single points on those structures. optB88-vdW is close kin to rev-vdW-DF2, so their agreement shows little, and RPBE has no dispersion, so it binds large fragments too weakly. A star marks what is adsorbed. Each fragment is alone in its cell on a clean face, where a film that grows is crowded and rough. Energies are electronic, with no zero-point energy unless they say so. The slab is Mo24Si60, with its lowest 48 atoms held, in a cell of 1.24 nm² by 27.5 Å, with a dipole correction. Its k-mesh is 2×2 shifted for structures and 3×3 for energies, which are extrapolated from a Gaussian smearing of 0.2 eV. Each energy had a search for lower electronic states. rev-vdW-DF2's also tested for a magnet, and the other methods have spin only where it found one. Free molecules and solids were relaxed in rev-vdW-DF2 too, in cells and meshes of their own, and each method has one cutoff for them and the slab. Atoms count as bonded within 1.22 times the sum of their covalent radii plus 0.1 Å, and hollows of different stacking aren't told apart. Wavenumbers are with the slab held still, so by the reduced mass the stretch of a bond to one of its atoms is too low, by up to about half where that atom is much the lighter.", "search": "The learned potential PET-MAD relaxed 112 starts, which were made by bringing the free molecule down onto the face, so a form that lies behind a barrier isn't among them. It then tried 96 changes to the lowest. Another learned potential relaxed 144 more starts. DFT relaxed 5 of the proposed structures.", "known_errors": ["Against 9 binding energies of H, O and small molecules on Ru, Rh and Ir, derived from measurements, the mean absolute error was 0.33 eV (29% of the mean size) in rev-vdW-DF2, 0.49 (43%) in r²SCAN+rVV10, 0.33 (29%) in optB88-vdW and 0.29 (25%) in RPBE. In rev-vdW-DF2, all of them were too strong. RPBE's error is mostly that of NH₃ and two alkanes, which it binds too weakly or not at all. In rev-vdW-DF2, 7 differences between them of over 0.2 eV (0.61 on average) were 25% off, and 100% had the right sign. So rev-vdW-DF2 missed our pass mark (0.2 eV and 25%, with differences under 50% off and 85% right in sign). Trends between faces are barely tested. No measured case had a halogen, a precursor or a large ligand, or was on Mo or a compound.", "A random 75 early fragments were searched again, about three times as hard and from another seed. In rev-vdW-DF2 that found a state over 0.1 eV lower (3% of a mean formation energy) in 6 of them, by at most 0.8 eV. The larger ones among them had had about 50 to 65 starts on PET-MAD, where later ones have 112."], "adsorption_energy_eV": {"reaction": "SiI3CH3(g) → SiI3CH3*", "rev-vdW-DF2": -0.78, "r²SCAN+rVV10": -0.79, "optB88-vdW": -0.89, "RPBE": 0.3, "range": "1.19 eV, 172% of their mean size (0.11 eV without RPBE)", "signs": "differ, but only by RPBE's"}, "formation_energy_eV": {"reaction": "CH4(g) + SiH4(g) + 3 HI(g) → SiI3CH3* + 4 H2(g)", "rev-vdW-DF2": -2.74, "r²SCAN+rVV10": -2.82, "optB88-vdW": -2.9, "RPBE": -1.28, "range": "1.62 eV, 67% of their mean size (0.16 eV without RPBE)", "signs": "agree"}, "desorption": {"about": "Whole, by detailed balance with an ideal gas, assuming that every collision sticks with no barrier, on 15 sites a nm². It may react sooner. The adsorbate's atoms vibrate harmonically on a rigid slab, with imaginary modes and those under 50 cm⁻¹ raised to that, which understates the entropy of what is loosely bound.", "°C": [200, 300, 400], "rev-vdW-DF2_zero_point_change_on_adsorbing_eV": 0.01, "free_energy_of_adsorption_at_10_Pa_eV": {"rev-vdW-DF2": [0.57, 0.84, 1.1], "r²SCAN+rVV10": [0.56, 0.83, 1.09], "optB88-vdW": [0.46, 0.73, 0.99]}, "log10_rate_constant_per_s": {"rev-vdW-DF2": [9.7, 10.9, 11.8], "r²SCAN+rVV10": [9.6, 10.8, 11.7], "optB88-vdW": [8.5, 10.0, 10.9], "range": [1.2, 0.9, 0.9]}, "unbound_at_this_structure_or_too_weakly_bound_for_a_rate_in": ["RPBE"]}, "in_rev-vdW-DF2": {"bonded": "no bond to the slab", "bonds_to_the_slab_Å": "none, and the nearest contact is 3.19 Å", "own_bonds_Å": {"C1–H2": 1.1, "C1–H3": 1.1, "C1–H4": 1.1, "C1–Si5": 1.87, "Si5–I6": 2.5, "Si5–I7": 2.47, "Si5–I8": 2.47}, "bader_charge_e": 0.03, "bader_charges_e": {"C1": -0.72, "H2": 0.04, "H3": 0.04, "H4": 0.04, "Si5": 1.95, "I6": -0.42, "I7": -0.45, "I8": -0.45}, "work_function_eV": {"clean": 4.58, "with_it": 3.83}, "largest_move_of_a_slab_atom_Å": 0.05, "wavenumbers_cm-1": "11 14 16 29 30 35 68 69 107 146 153 177 226 344 367 696 773 779 1227 1394 1394 2947 3035 3040", "poses_and_their_eV_above_it_on_the_structures_mesh": [["no bond to the slab", 0.0], ["I to 1 Si", 0.06]], "structure_Å": "C1 0.00 0.00 5.68; H2 -0.75 -0.74 6.00; H3 0.98 -0.28 6.08; H4 -0.29 0.99 6.07; Si5 0.06 0.05 3.82; I6 1.77 1.75 3.13; I7 -2.11 0.76 2.89; I8 0.78 -2.13 2.92"}, "run_times": ["a search for a fragment's poses with the learned potential PET-MAD (92 atoms): 619 s on 16 vCPUs (Intel Xeon).", "relaxations with a learned potential, and not DFT (92 atoms): 19 s on one shared H100.", "rev-vdW-DF2 relaxation of a slab, 6 runs (84 to 92 atoms): 23 to 1,582 s each on 16 vCPUs (AMD EPYC, Intel Xeon).", "rev-vdW-DF2 single point on a slab, with a search for lower electronic states, 4 runs (84 to 92 atoms): 18 to 415 s each on 16 vCPUs (AMD EPYC, Intel Xeon).", "r²SCAN+rVV10 single point on a slab, with a search for lower electronic states, 2 runs (84 to 92 atoms): 123 to 174 s each on 16 vCPUs (AMD EPYC).", "optB88-vdW single point on a slab, with a search for lower electronic states, 2 runs (84 to 92 atoms): 34 to 71 s each on 16 vCPUs (AMD EPYC, Intel Xeon).", "RPBE single point on a slab, with a search for lower electronic states, 2 runs (84 to 92 atoms): 23 to 34 s each on 16 vCPUs (AMD EPYC).", "rev-vdW-DF2 force constants of an adsorbate by finite differences in the DFT code, 2 runs (92 atoms): 477 to 815 s each on 16 vCPUs (AMD EPYC, Intel Xeon)."]}